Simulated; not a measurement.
{"formula": "AgNb2F11", "space_group": "Ibam", "property": "Bader charges", "method": {"name": "r²SCAN, with Bader's analysis of the density", "program": "our DFT code", "known_error": "In our tests on over 100 crystals, our DFT code's and VASP's mean charges of an element differed by 0.01 e in the median, and by about 0.3 e at most, in perchlorates, where our DFT code's match a calculation with all the electrons."}, "notes": ["Sites are numbered by element in the order of the structure's list, and are given only where an element's atoms differ by 0.05 e or more.", "A Bader charge is not an oxidation state: in a salt it's usually smaller, and in an alloy it also counts how the atoms share the space.", "Our own script averages the atoms' charges, and gives any maximum of the density on a bond between two like atoms of a non-metal or metalloid to those atoms.", "The remaining notes are on the crystal's structure and ground state.", "r²SCAN puts Cu's and Ag's filled d levels too high, so such a compound's gap is typically 1 to 2 eV too narrow, and can close."], "values": {"mean_charges_e": {"Ag": 0.91, "Nb": 3.15, "F": -0.66}, "charges_of_unlike_sites_e": {"F1": -0.71, "F2": -0.69, "F3": -0.64, "F4": -0.64}, "mean_basin_volumes_Å3": {"Ag": 18.5, "Nb": 8.7, "F": 14.6}}, "structure": {"cell": {"a": 7.867, "b": 10.122, "c": 10.661}, "sites": [["Ag", "4a", 0, 0, 0.25], ["Nb", "8j", 0.1174, 0.3161, 0], ["F", "4d", 0.5, 0, 0], ["F", "8j", 0.1292, 0.7114, 0], ["F", "16k", 0.1047, 0.1833, 0.1247], ["F", "16k", 0.2422, 0.4059, 0.1247]], "relaxed_in": "r²SCAN", "starting_structure": "a calculated one from the Alexandria database"}, "ground_state": {"method": "r²SCAN", "program": "our DFT code", "energy_above_hull_meV_per_atom": 29, "magnetic_order": "none"}, "notes_on_the_results": {"notes": ["The basins leave out 8% of the cell, where the density is under 0.001 electrons per bohr³."]}, "run_times": {"this_property": ["Our DFT code, r²SCAN single point with Bader charges (28 atoms, 96 k-points): 16 s on 16 vCPUs (AMD EPYC)."]}}